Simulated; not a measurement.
{"film": "amorphous InGaZnO₄", "defect": "an oxygen vacancy", "method": "Plane-wave PAW DFT in VASP 6.6.1, with the potentials In_d, Ga_d_GW, Zn, O and H, at 450 eV, in a periodic amorphous cell of about 72 metal atoms, made self-consistent at the one k-point (¼, ¼, ¼). Each run begins with a rough one in PBEsol, which in a charged cell gives a BRMIX warning, as it starts from neutral atoms. Every run is a single point at a structure that r²SCAN relaxed in our DFT code, in a cell that a learned potential had quenched. A defect's structure is a minimum from a search about one site. It needn't be the lowest there, nor its charge the stable one. The cell has one defect for about 100 O, and a uniform background cancels any charge. Its O are matched to the perfect film's by the least movement, which also names any vacant site, and a distance from the defect is from the nearest of that site and its H. The O K edge is the absorption of X-rays by one O's 1s electron, in the dipole approximation, as the mean of three polarisations. The cell is made self-consistent, without spin, with a whole 1s electron or half of one taken from that O and from the cell, in the meta-GGA r²SCAN or LAK. With that density held, the empty levels are found at four special k-points. A line's energy is its level, plus the cost in total energy of the whole hole in the same functional, plus one constant for each method, which puts crystalline ZnO's highest peak at 537.6 eV, the median of seven published spectra, which span 1.1 eV. Lines are Gaussians, 1 eV wide at half height, and there are no vibrations or excitations of a second electron. Everything is for 528 to 548 eV. The edge is where the cross-section first reaches 0.25 Mb, the mean energy is weighted by it, and a peak is a maximum that stands out by 3% of the highest. An initial-state shift is the depth of r²SCAN's 1s level with no hole, less the mean in the perfect cell. For that, the levels of the half of the atoms that lie furthest from the defect are aligned with the perfect cell's. The O is the hydroxyl's, or at a vacancy the one within 4 Å whose level the vacancy changes most, up or down. It's compared with the O at the same site of the perfect film. A film's spectrum would be the mean over all its O. In, Ga and Zn count as bonded to O within 2.65, 2.35 and 2.5 Å, and to H within 2.45, 2.2 and 2.25, and H to O within 1.3.", "film's_making": "The film is modelled by 8 cubic, periodic and stoichiometric cells of 168 atoms, with no surface and no hydrogen of their own. A learned potential cooled each from a melt, at 10 K/ps from 1,900 to 700 K, at no pressure. r²SCAN relaxed the cells to zero pressure, though a cube keeps a shear stress of about 1 GPa, and aged them: it put a vacancy (neutral, and +2) or a proton at each O, or a hydride beside each metal atom, relaxed, undid that and relaxed again, and kept any form that was over 0.04 eV lower with no O–O or metal–metal bond. A wider search can still find lower ones. A sputtered or ALD film isn't made so, and its structure may differ.", "known_errors": "At three sites in r²SCAN with a whole hole, a 3×3×3 mesh in place of the four k-points changed the cross-section by 1% on average, and moved the edge and peaks by at most 0.1 eV, though a faint peak can come or go. No larger cell was tried, and no second code has repeated a spectrum.", "lab_check": "Six measured peaks of crystalline β-Ga₂O₃, In₂O₃ and Mg(OH)₂ were compared with our nearest ones. On the scale that we had fixed beforehand, from the highest peaks of ZnO and MgO, r²SCAN's with a whole hole were 1.0 eV off on average, or 30% of the peaks' spacing, which misses our bar of 15%. That matched different peaks of MgO, so after seeing the spectra we set the scale here on ZnO alone. On it the miss is 0.5 eV (15%) with a whole hole in either functional, which is no fresh test. Half a hole does as well on the oxides, but gives no separate first peak in the hydroxide. The heights weren't checked, and we found no measured spectrum of a film like these or of a defect.", "series": "O K edges: oxygen vacancies in amorphous InGaZnO₄", "cell": {"name": "cell 7, site 114", "atoms_with_no_defect": "In24 Ga24 Zn24 O96", "side_Å": 12.85, "film's_density_g/cm³": 5.84}, "charge": "0", "metals_about_the_vacant_site_in_the_perfect_film": "InGaZn2", "atoms_within_4_Å_of_the_defect_or_described_below,_by_their_numbers_in_this_cell,_xyz_in_Å": "the vacant site: 0.00 0.00 0.00; In 20: -0.98 1.08 -0.82; Zn 53: 0.54 1.25 1.33; Zn 55: 1.93 -0.77 -0.47; Ga 31: -2.04 -1.50 0.77; O 129: -2.67 -0.44 -0.55; O 113: 0.72 -2.05 -1.73; O 140: -1.33 -0.86 2.31; O 164: 2.62 0.45 0.93; O 98: 2.16 0.57 -2.02; O 85: -1.36 0.10 -2.76; O 163: 1.21 2.97 0.46; O 99: -1.34 -3.03 -0.05; In 21: 0.61 -0.54 -3.22; O 119: -0.15 2.59 -2.18; O 92: 0.96 0.57 3.20; O 78: -2.52 2.27 0.20; O 128: -0.77 2.38 2.51; In 0: 0.52 -1.57 3.25; In 18: 3.00 2.07 -0.40; Ga 38: -0.48 -3.51 -1.57; Zn 71: -3.90 0.89 0.14", "about_this_form": ["In r²SCAN this form's highest filled level lies 0.3 to 0.7 eV under the conduction edge. ", "The perfect film here is a lower form of the cell, to which the search for this defect led."], "O": "atom 113", "is": "the most changed O within 4 Å", "neighbours_(and_how_many_O_each_metal_has)": "Ga at 1.89 Å (4 O), In at 2.12 Å (6 O), Zn at 2.17 Å (4 O), In at 2.19 Å (5 O)", "from_the_defect_Å": 2.78, "in_the_perfect_film": "Ga at 1.87 Å (4 O), In at 2.09 Å (6 O), In at 2.13 Å (5 O), Zn at 2.31 Å (5 O)", "moved_from_there_Å": 0.16, "initial-state_shift_in_r²SCAN_eV": 0.81, "of_which_the_change_from_the_perfect_film_eV": 0.3, "absorption_in_the_perfect_film": {"cross-section_in_Mb_at_every_0.5_eV_from_528_eV": {"r²SCAN, whole hole": "0.00 0.00 0.00 0.00 0.00 0.00 0.02 0.07 0.17 0.34 0.64 1.13 1.36 1.06 0.80 0.63 0.53 0.57 0.69 0.73 0.73 0.79 0.76 0.66 0.63 0.57 0.52 0.52 0.53 0.52 0.45 0.37 0.34 0.32 0.30 0.29 0.28 0.30 0.34 0.36 0.36", "r²SCAN, half a hole": "0.00 0.00 0.00 0.00 0.00 0.01 0.04 0.09 0.19 0.31 0.59 1.03 1.25 1.18 0.98 0.74 0.68 0.73 0.76 0.77 0.85 0.92 0.84 0.84 0.83 0.74 0.69 0.69 0.71 0.64 0.54 0.49 0.44 0.39 0.36 0.33 0.33 0.36 0.39 0.40 0.41", "LAK, whole hole": "0.00 0.00 0.00 0.00 0.00 0.00 0.03 0.09 0.20 0.39 0.71 1.14 1.23 0.97 0.78 0.60 0.51 0.56 0.69 0.71 0.69 0.74 0.72 0.63 0.60 0.54 0.50 0.51 0.51 0.49 0.44 0.36 0.33 0.31 0.29 0.29 0.29 0.31 0.34 0.36 0.36"}, "peaks_in_eV_(and_Mb)": {"r²SCAN, whole hole": "533.9 (1.37), 538.7 (0.80)", "r²SCAN, half a hole": "534.0 (1.25), 538.4 (0.92)", "LAK, whole hole": "533.8 (1.26), 538.6 (0.75)"}, "edge_eV": {"r²SCAN, whole hole": 532.26, "r²SCAN, half a hole": 532.28, "LAK, whole hole": 532.16}, "mean_energy_eV": {"r²SCAN, whole hole": 538.58, "r²SCAN, half a hole": 538.85, "LAK, whole hole": 538.55}}, "absorption_with_the_defect": {"cross-section_in_Mb_at_every_0.5_eV_from_528_eV": {"r²SCAN, whole hole": "0.00 0.00 0.00 0.00 0.00 0.00 0.02 0.09 0.21 0.42 0.80 1.24 1.36 1.08 0.81 0.66 0.56 0.53 0.57 0.59 0.61 0.69 0.73 0.64 0.59 0.57 0.55 0.58 0.54 0.52 0.50 0.42 0.36 0.34 0.34 0.32 0.29 0.29 0.31 0.34 0.36", "r²SCAN, half a hole": "0.00 0.00 0.00 0.00 0.00 0.01 0.04 0.11 0.23 0.43 0.78 1.18 1.36 1.23 1.01 0.81 0.70 0.68 0.66 0.65 0.72 0.82 0.78 0.75 0.75 0.72 0.75 0.75 0.70 0.66 0.58 0.50 0.46 0.44 0.41 0.35 0.33 0.35 0.36 0.38 0.42", "LAK, whole hole": "0.00 0.00 0.00 0.00 0.00 0.00 0.03 0.12 0.25 0.50 0.84 1.17 1.24 1.00 0.79 0.64 0.54 0.52 0.56 0.56 0.58 0.66 0.68 0.59 0.57 0.55 0.54 0.56 0.53 0.50 0.48 0.41 0.36 0.33 0.33 0.32 0.30 0.30 0.32 0.34 0.36"}, "peaks_in_eV_(and_Mb)": {"r²SCAN, whole hole": "533.8 (1.38), 538.9 (0.73)", "r²SCAN, half a hole": "534.0 (1.36), 538.6 (0.82)", "LAK, whole hole": "533.8 (1.26), 538.8 (0.69)"}, "edge_eV": {"r²SCAN, whole hole": 532.13, "r²SCAN, half a hole": 532.08, "LAK, whole hole": 532.0}, "mean_energy_eV": {"r²SCAN, whole hole": 538.51, "r²SCAN, half a hole": 538.72, "LAK, whole hole": 538.5}}, "change_from_the_perfect_film_eV": {"edge": {"r²SCAN, whole hole": -0.13, "r²SCAN, half a hole": -0.21, "LAK, whole hole": -0.17}, "mean energy": {"r²SCAN, whole hole": -0.07, "r²SCAN, half a hole": -0.13, "LAK, whole hole": -0.05}}, "run_times": ["r²SCAN ground state, with core levels and field gradients, in VASP, 2 runs (167 to 168 atoms): 713 to 782 s each on 16 vCPUs (AMD EPYC).", "r²SCAN single point with a core hole, and its absorption at that density, in VASP, 2 runs (167 to 168 atoms): 1,416 to 3,094 s each on 16 vCPUs (AMD EPYC, Intel Xeon).", "r²SCAN single point with half a core hole, and its absorption at that density, in VASP, 2 runs (167 to 168 atoms): 2,465 to 2,659 s each on 16 vCPUs (AMD EPYC, Intel Xeon).", "LAK single point with a core hole, and its absorption at that density, in VASP, 2 runs (167 to 168 atoms): 1,522 to 2,289 s each on 16 vCPUs (AMD EPYC, Intel Xeon).", "LAK ground state, with core levels and field gradients, in VASP, 2 runs (167 to 168 atoms): 990 to 999 s each on 16 vCPUs (AMD EPYC)."]}